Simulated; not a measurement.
{"formula": "Sr8PtAu2", "space_group": "C2/m", "property": "relaxed structure and formation energy", "method": {"name": "r²SCAN", "program": "our DFT code", "known_error": "On alloys and other crystals with few anions or none in our tests, it missed measured formation enthalpies by 0.05 eV per atom and volumes by 1.5% on average. Its competing phases and elements may have used any of our builds. Put on one zero, their energies agreed within 0.13 meV per atom in nine of ten, but about one magnetic run in fifty ended in another state."}, "notes": ["A learned potential took the relaxation's first steps, and DFT finished it. No distortion of lower symmetry was looked for, except any that an order of spins or orbitals brings, so the crystal may be unstable against one.", "The values with spin–orbit coupling rest on a further run, with no atom moved. All the others leave it out. In our tests on six compounds, our DFT code and VASP differed by 0.01 eV per atom on average in the coupling's effect on the formation energy.", "The hull is built from a list of measured and predicted phases of these elements, in the same method. Most of those were relaxed by a learned potential and then loosely by DFT, which in a few left the potential's cell as it was.", "In our tests the cohesive energies of 22 transition metals missed by 0.4 eV per atom on average, and a compound carries its elements' errors in proportion.", "The states at the Fermi level are averaged over about 0.1 eV.", "A label such as Sr1 counts that element's sites, in the structure's order.", "The formation energy is relative to fcc Sr (ferromagnetic in r²SCAN, unlike the real metal; the moments lower that metal by about 8 meV per Sr atom), fcc Pt and fcc Au.", "Our list of phases has no other structure of this formula, so none was compared."], "values": {"formation_energy_eV_per_atom": -0.516, "energy_above_hull_meV_per_atom": 20, "cohesive_energy_eV_per_atom": 2.96, "band_gap_eV": 0.0, "states_at_fermi_level_per_eV_per_atom": 0.67, "unenhanced_sommerfeld_coefficient_mJ_per_K2_per_mol_of_atoms": 1.57, "density_g_per_cm3": 4.64, "volume_Å3_per_atom": 41.97, "magnetic_order": "none", "formation_energy_with_spin_orbit_eV_per_atom": -0.506, "band_gap_with_spin_orbit_eV": 0.0, "states_at_fermi_level_with_spin_orbit_per_eV_per_atom": 0.64, "dimensions_of_bonding": 3, "is_polar": false, "nearest_neighbours_Å": {"Sr–Pt": 2.96, "Sr–Au": 3.16}, "neighbours": {"Sr1": "1 Pt at 2.96 Å and 1 Au at 3.19 Å (Pt–Sr–Au 170°)", "Sr2": "2 Au at 3.16 and 3.41 Å (107° apart) and 1 Sr at 3.90 Å", "Sr3": "1 Pt at 2.99 Å and 2 Au at 3.17 and 3.34 Å", "Pt": "6 Sr (2 at 2.96 and 4 at 2.99 Å) [octahedron, angles 83 to 97°]", "Au": "7 Sr at 3.16 to 3.41 Å"}, "lowest_mixture_of_other_formulas": [{"formula": "Sr7Au3", "space_group": "Pnma", "share_of_atoms": 0.606, "formation_energy_eV_per_atom": -0.539, "structure_is_by_analogy": true}, {"formula": "Sr3Pt", "space_group": "P6_322", "share_of_atoms": 0.242, "formation_energy_eV_per_atom": -0.571, "structure_is_from": "OQMD"}, {"formula": "Sr4Pt", "space_group": "Cmce", "share_of_atoms": 0.151, "formation_energy_eV_per_atom": -0.469, "structure_is_from": "Alexandria"}], "energy_above_that_mixture_meV_per_atom": 20}, "structure": {"cell": {"a": 13.453, "b": 9.691, "c": 7.443, "beta": 107.92}, "sites": [["Sr", "4i", 0.1353, 0, 0.7529], ["Sr", "4i", 0.421, 0, 0.2324], ["Sr", "8j", 0.1439, 0.2042, 0.2524], ["Pt", "2a", 0, 0, 0], ["Au", "4i", 0.3152, 0, 0.5565]], "relaxed_in": "r²SCAN", "before_relaxation": {"source": "a calculated one from the Alexandria database", "space_group": "C2/m", "cell": {"a": 13.488, "b": 9.77, "c": 7.403, "beta": 108.04}, "sites": [["Sr", "4i", 0.1337, 0, 0.7481], ["Sr", "4i", 0.4202, 0, 0.226], ["Sr", "8j", 0.1452, 0.2039, 0.2489], ["Pt", "2a", 0, 0, 0], ["Au", "4i", 0.3176, 0, 0.5585]]}}, "notes_on_the_results": {"notes": ["The Sr₇Au₃ in the mixture lies 2 meV per atom below a measured form, which is in space group P6_3mc (COD 1510514).", "The relaxation ended with a net 0.12 μB in its cell of 11 atoms, which counts as only a trace, so the final run had no spin."]}, "run_times": {"relaxation_and_ground_state": ["The learned potential PET-MAD, first guess at the structure, which DFT may not use (11 atoms): 11 s on 4 vCPUs (AMD EPYC).", "Our DFT code, r²SCAN single point, 2 runs (11 atoms): 16 s (75 k-points, light settings) and 45 s (24 k-points, spin-polarised) on 4 vCPUs (AMD EPYC).", "Our DFT code, r²SCAN single point (11 atoms, 75 k-points, spin-polarised, light settings): 21 s on 16 vCPUs (AMD EPYC).", "Our DFT code, r²SCAN relaxation, 2 runs (11 atoms): 21 s (196 k-points, 3 steps) and 88 s (105 k-points, spin-polarised, 5 steps) on 16 vCPUs (AMD EPYC).", "Our DFT code, r²SCAN single point with band energies (11 atoms, 105 k-points, bands at 151 k-points): 28 s on 16 vCPUs (AMD EPYC).", "Our DFT code, r²SCAN single point with density of states (11 atoms, 45 k-points, 360-point k-mesh for the density of states): 11 s on 16 vCPUs (AMD EPYC).", "Our DFT code, r²SCAN+SOC single point with density of states (11 atoms, 45 k-points, 360-point k-mesh for the density of states): 63 s on 16 vCPUs (AMD EPYC).", "Together these used 67 vCPU-minutes."]}}